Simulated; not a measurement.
{"material": "amorphous Hf₅₁Al₃₃Ta₁₆ oxide", "family": "amorphous high-κ oxides", "design": {"base": "Hf", "second": "Al", "second_percent": 33, "third": "Ta", "third_percent": 16, "fourth": null, "fourth_percent": 0, "nitrogen": 0}, "nominal_atomic_percent": {"Al": 11.32, "Hf": 17.5, "O": 65.69, "Ta": 5.49}, "method": "The learned potential PET-MAD-S 1.6 cooled 6 melts of about 98 atoms (starting temperature 3900 to 4400 K) at 85 to 97 K/ps, with its pressure corrected to DFT's, to 45% of their starting temperature, and then to 300 K in a few ps. r²SCAN+rVV10 then relaxed each glass's atoms and volume at 0 K. Springs kept the hot anions from pairing. So fast a quench leaves more disorder than a real glass has, and the composition may really crystallise or unmix. VASP then calculated the cells in r²SCAN+rVV10 at one k-point, without spin. A cell counts as relaxed if no force is over 0.15 eV/Å. A learned potential proposes how the ions follow a strain or a field, and directions in which it slides are pinned. That can leave one cell's modulus a fifth too high. The moduli are Voigt's averages, an upper bound. Neighbours are counted within 1.32 times the cation's usual distance to its three nearest anions, and their means are over the cations. The mean bond length averages each kind of bond's median. The formation energy is from the elements' crystals and molecules, whose runs had their own cutoff and k-meshes, with no correction. The electrons' responses are plain r²SCAN's. The spectrum is of independent electrons on a finer mesh, with the empty bands raised by HSE06's shift. Tauc's line is fitted where α is 30,000 to 200,000 per cm, and no gap is given where it ends well below the cells' lowest transitions. The index is at 633 nm, from ε∞ in a finite field, with that spectrum's dispersion.", "check_against_measurements": {"summary": "Against measurements on dense films and bulk glasses of oxides and oxynitrides, this method's mean error, and its root-mean-square error in a change, were: density 1% low and 5% (45 cases); Young's modulus 18% low and 21% (29 cases); index 1% high and 3% (34 cases); dielectric constant κ 3% low and 37% (76 cases); Tauc gap 13% low and 23% (31 cases, and 1 with no value). Over amorphous materials of all sorts, they were 1% high and 2% for 50 bond lengths, and 1% high and 13% for 53 coordination numbers. No formation energy or thermal conductivity was compared.", "properties": {"density": {"bar": "met", "least_change_taken_as_resolved": "12%"}, "Young's modulus": {"bar": "missed, with an error in a change of 21% (23% among films), against a bar of 11% and 64% for predicting no change", "least_change_taken_as_resolved": "26%"}, "refractive index": {"bar": "missed, with an error in a change of 4.1% among films, against a bar of 3.5% and 19% for predicting no change", "least_change_taken_as_resolved": "7%"}, "dielectric constant κ": {"bar": "missed, with an error in a change of 37% (45% among films), against a bar of 15% and 90% for predicting no change", "least_change_taken_as_resolved": "57%"}, "Tauc gap": {"bar": "missed, with an error in a change of 23%, against a bar of 9% and 39% for predicting no change", "least_change_taken_as_resolved": "26%"}, "mean bond length": {"bar": "missed, with an error in a change of 2.7% among films, against a bar of 2% and 22% for predicting no change", "least_change_taken_as_resolved": "4%"}, "mean coordination number": {"bar": "missed, with an error in a change of 13% (15% among films), against a bar of 10% and 69% for predicting no change", "least_change_taken_as_resolved": "17%"}}}, "density_g_per_cm3": {"mean": 7.572, "standard_error": 0.05, "cells": 6}, "youngs_modulus_gpa": {"mean": 139.128, "standard_error": 1.591, "cells": 6}, "refractive_index": {"mean": 1.981, "standard_error": 0.009, "cells": 4}, "static_dielectric_constant": {"mean": 15.614, "standard_error": 1.054, "cells": 4}, "tauc_gap_ev": {"mean": 5.088, "standard_error": 0.041, "cells": 4}, "mean_coordination": {"mean": 5.751, "standard_error": 0.051, "cells": 6}, "mean_bond_length_angstrom": {"mean": 2.012, "standard_error": 0.003, "cells": 6}, "formation_energy_ev_per_atom": {"mean": -3.444, "standard_error": 0.006, "cells": 6}, "reuss_lower_bound_on_youngs_modulus_gpa": 121.227, "neighbours": {"Al": {"O": {"number": 4.636, "median_distance_angstrom": 1.82}}, "Hf": {"O": {"number": 6.427, "median_distance_angstrom": 2.109}}, "O": {"Al": {"number": 0.795, "median_distance_angstrom": 1.82}, "Hf": {"number": 1.719, "median_distance_angstrom": 2.109}, "Ta": {"number": 0.488, "median_distance_angstrom": 1.984}}, "Ta": {"O": {"number": 5.875, "median_distance_angstrom": 1.984}}}, "spectrum": {"note": "Near and below the gap it includes the defect states that so fast a quench leaves.", "photon_energy_ev": [4.1, 4.6, 5.1, 5.6, 6.1, 6.6, 7.1, 7.6, 8.1], "epsilon_2": [0.0, 0.0, 0.023, 0.282, 0.893, 1.879, 2.76, 3.677, 4.203]}, "notes_on_the_results": {"remarks": ["HSE06's highest filled and lowest empty levels at Γ, which may be a defect's, lie 5.03, 4.92, 5.03, 5.03 eV apart in the cells. It puts the six levels on each side of the gap 1.12 eV further apart, on average, than r²SCAN does.", "Tauc's line is fitted to the cells' mean r²SCAN spectrum of independent electrons, raised by that much, where α is 30,000 to 200,000 cm⁻¹. α first reaches 10,000 cm⁻¹ at 5.35 eV and 100,000 cm⁻¹ at 6.05 eV.", "The cells' own indices are 1.981, 1.988, 1.998, 1.957, and those cells' mean density is 7.505 g/cm³."]}, "run_times": ["melt and quench on the learned potential PET-MAD-S 1.6 (with VASP's single points, to correct its pressure), 6 runs (96 to 102 atoms): 4,691 to 6,670 s each on 4 vCPUs (AMD EPYC).", "r²SCAN+rVV10 relaxation in VASP, 6 runs (96 to 102 atoms): 321 to 570 s each on 16 vCPUs (AMD EPYC, Intel Xeon).", "r²SCAN response to a field in VASP, 4 runs (96 to 102 atoms): 928 to 1,344 s each on 16 vCPUs (AMD EPYC, Intel Xeon).", "r²SCAN+rVV10 force constants in VASP, 4 runs (96 to 102 atoms): 409 to 651 s each on 16 vCPUs (AMD EPYC, Intel Xeon).", "r²SCAN+rVV10 elastic constants in VASP, 6 runs (96 to 102 atoms): 895 to 1,391 s each on 16 vCPUs (AMD EPYC, Intel Xeon).", "HSE06 levels in VASP, 4 runs (96 to 102 atoms): 166 to 297 s each on 16 vCPUs (AMD EPYC, Intel Xeon).", "r²SCAN optical spectrum in VASP, 4 runs (96 to 102 atoms): 485 to 657 s each on 16 vCPUs (AMD EPYC, Intel Xeon)."]}